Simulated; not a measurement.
{"formula": "Au3Zn4", "space_group": "R-3m", "property": "plasma frequency and Fermi velocity", "method": {"name": "r²SCAN", "program": "The DFT code and BoltzTraP2 26.3.1", "known_error": "In our tests on 28 metals, its plasma frequencies missed the measured ones by 13% in the median and were mostly too high, most of all in the magnets Fe and FeSn, at 1.7 and 2.6 times the measured."}, "notes": ["BoltzTraP2 interpolated the bands from 512 irreducible k-points. The sums over the Fermi surface are at 300 K, without spin–orbit coupling. The plasma frequency is Drude's, unscreened. All electrons are taken to have one mean free path λ, which isn't calculated. Correlations that make electrons heavier are left out."], "values": {"plasma_frequency_eV": 6.96, "rms_fermi_velocity_1e5_m_per_s": 11.0, "resistivity_times_mean_free_path_1e-16_ohm_m2": 11.9, "lowest_plasma_frequency_eV": 5.72, "highest_plasma_frequency_eV": 7.51, "resistivity_times_mean_free_path_along_best_axis_1e-16_ohm_m2": 10.7, "resistivity_times_mean_free_path_along_worst_axis_1e-16_ohm_m2": 15.6}, "structure": {"cell": {"a": 4.368, "c": 21.203}, "sites": [["Au", "3a", 0, 0, 0], ["Au", "6c", 0, 0, 0.2481], ["Zn", "6c", 0, 0, 0.1282], ["Zn", "6c", 0, 0, 0.3807]], "relaxed_in": "r²SCAN", "starting_structure": "a calculated one from the Alexandria database"}, "ground_state": {"method": "r²SCAN", "program": "dft", "energy_above_hull_meV_per_atom": 8, "magnetic_order": "none"}, "notes_on_the_results": {"notes": ["The plasma frequency is 7.51 eV in the ab plane and 5.72 along c, with a root mean square of 6.96. On their own k-mesh, these sums have 0.25 states per eV and atom at the Fermi level.", "The resistivity times λ is 10.7 × 10⁻¹⁶ Ω m² in the ab plane and 15.6 along c, with a harmonic mean of 11.9."]}, "run_times": {"this_property": ["r²SCAN single point with band energies, 2 runs (7 atoms, 392 k-points): 19 s (bands at 88 k-points) and 30 s (bands at 213 k-points) on 4 vCPUs (Intel Xeon).", "r²SCAN single point with band energies, 3 runs (7 atoms, 392 k-points): from 9 s (bands at 320 k-points) to 15 s (bands at 512 k-points) on 16 vCPUs, summing to 35 s.", "BoltzTraP2, band interpolation and Boltzmann transport, 3 runs (7 atoms, 5 bands): from 13 s (512 irreducible k-points) to 15 s (213 irreducible k-points) on 4 vCPUs (AMD EPYC), summing to 42 s.", "Together these used 15 vCPU-minutes."]}}